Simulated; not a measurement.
{"formula": "LaSi2", "space_group": "I4_1/amd", "property": "relaxed structure and ground state", "method": {"name": "optB86b-vdW", "program": "VASP 6.6.1", "in_general": "The crystal is relaxed with density functional theory in VASP, a plane-wave PAW code, using optB86b-vdW, a nonlocal van der Waals functional, with spin. DFT starts from a learned potential's guess (PET-MAD or PET-OMat) where that lies near the starting structure, and from the starting structure too where the guess goes far. A few collinear magnetic orders are tried wherever a moment survives, and the relaxation keeps the starting symmetry unless such an order lowers it. All this is at 0 K, for perfectly ordered crystals, without zero-point energy, spin–orbit coupling or a Hubbard U. VASP gives the energies, forces and stresses, and our own optimiser moves the atoms and the cell, with the stress corrected for the finite cutoff."}, "values": {"volume_Å3_per_atom": 21.52, "density_g_per_cm3": 5.02, "formation_energy_eV_per_atom": -0.683, "band_gap_eV": 0.0, "magnetic_order": "none"}, "structure": {"origin_choice": 2, "cell": {"a": 4.316, "c": 13.86}, "sites": [["La", "4a", 0, 0.75, 0.125], ["Si", "8e", 0, 0.25, 0.2901]], "relaxed_in": "optB86b-vdW", "starting_structure": "a calculated one from the Materials Project", "before_relaxation": {"space_group": "I4_1/amd", "origin_choice": 2, "cell": {"a": 4.388, "c": 13.61}, "sites": [["La", "4a", 0, 0.75, 0.125], ["Si", "8e", 0, 0.25, 0.2892]]}}, "notes_on_the_results": {"notes": ["Relaxed LaSi₂: space group I4_1/amd, 6 atoms in the primitive cell, 21.52 Å³ per atom, 5.02 g/cm³", "Neighbours: La has 12 Si (4 at 3.15 and 8 at 3.27 Å). Si has 3 Si (1 at 2.35 and 2 at 2.43 Å) and 6 La (2 at 3.15 and 4 at 3.27 Å).", "Formation energy: −0.683 eV per atom, from double hcp La (space group P6_3/mmc) and Si (space group Fd-3m).", "Magnetism: no moments. No lower state came from starting with parallel spins.", "Band gap (optB86b-vdW): none, so it is a metal. The density of states at the Fermi level, averaged over about 0.1 eV, is 0.54 per eV per atom."]}, "run_times": {"this_calculation": ["VASP, optB86b-vdW single point, 4 runs (6 atoms): from 20 s (36 k-points, spin-polarised, light settings) to 50 s (400 k-points) on 16 vCPUs (Intel Xeon), summing to 2.1 min.", "The learned potential PET-OMat, finite-difference Hessian to precondition DFT's relaxation, 2 runs (6 atoms): 7 to 9 s each on 4 vCPUs (AMD EPYC).", "VASP, optB86b-vdW relaxation, 2 runs (6 atoms, 3 steps): 79 s (400 k-points) and 1.9 min (147 k-points) on 16 vCPUs.", "VASP, optB86b-vdW single point with band energies (6 atoms, 400 k-points, bands at 87 k-points): 65 s on 16 vCPUs (AMD EPYC).", "Together these used 1.7 vCPU-hours."]}}